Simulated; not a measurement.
{"series": "AlH(CH3)2F* → AlH(CH3)F* + CH3*, on the clean faces of conductors", "what_changes": "the face", "about": "These values are gathered from the members' own records, and the series may have further members that aren't given here. A pair of members is compared in the methods that have both. The methods disagree on it if two put it in opposite orders, each by more than any stated margin, and it's otherwise too close to tell if one is within that margin. Signs are counted likewise. A percentage is null where the mean size is within the margin. Agreement between methods doesn't show that they're right.", "quantities": [{"quantity": "the reaction's energy, in eV"}, {"quantity": "the barrier, as the rise from the reactants to the highest of them, the top and the products, in eV", "methods_and_checks": ["Plane-wave PAW DFT. rev-vdW-DF2 made the structures and vibrations, from starts that learned potentials proposed, and r²SCAN+rVV10, optB88-vdW and RPBE are single points on those structures. optB88-vdW is close kin to rev-vdW-DF2, so their agreement shows little, and RPBE has no dispersion, so it binds large fragments too weakly. A star marks what is adsorbed. Each fragment is alone in its cell on a clean face, where a film that grows is crowded and rough. Energies are electronic, with no zero-point energy unless they say so. Against 15 barriers of small molecules on Ru, Rh, Ir and NiAl, derived from measurements (three are those of functionals that match molecular beams, one of them RPBE), the mean absolute error was 0.41 eV (46% of the mean size) in rev-vdW-DF2, 0.50 (55%) in r²SCAN+rVV10, 0.35 (39%) in optB88-vdW and 0.16 (18%) in RPBE. On average rev-vdW-DF2 put the 7 from the gas 0.56 eV (77%) too low, the 5 splittings on the surface 0.29 eV (31%) too low and the 3 recombinations 0.28 eV (22%) too high. In rev-vdW-DF2, 29 differences between them of over 0.2 eV (0.87 on average) were 58% off, and 86% had the right sign. So rev-vdW-DF2 missed our pass mark (0.2 eV and 25%, with differences under 50% off and 85% right in sign). RPBE met it. Trends between faces are barely tested. No measured case had a halogen, a precursor or a large ligand, or was on Mo or a silicide. In all 26 whole reactions that were checked against tabulated enthalpies (of metal halides, carbonyls and RuO₄), all four methods put the way from the gaseous precursor to the film too far uphill, by a mean 1.6 to 1.9 eV a molecule (47% to 57% of the mean size). Their spread doesn't show this error, and how it's shared among the steps is unknown."], "members": [{"member": "Al₃Ta(110)", "rev-vdW-DF2": 0.83, "r²SCAN+rVV10": 0.75, "optB88-vdW": 0.97, "RPBE": 1.19}, {"member": "Al₃Ti(110)", "r²SCAN+rVV10": 0.11, "optB88-vdW": 0.35, "RPBE": 0.58}, {"member": "IrAl(110)", "note": "AlH(CH3)F* is 1.16 eV higher in rev-vdW-DF2 in the lowest pose found with no bond past the usual limit.", "r²SCAN+rVV10": 0.19, "optB88-vdW": 0.27, "RPBE": 0.26}, {"member": "RhAl(110)", "note": "On the lowest proposed path DFT couldn't converge this step's saddle, so the barrier is only an estimate, which may be too high or too low. AlH(CH3)2F* is 0.33 eV higher in rev-vdW-DF2 in the lowest pose found with no bond past the usual limit.", "rev-vdW-DF2": 0.0, "r²SCAN+rVV10": 0.0, "optB88-vdW": 0.01, "RPBE": 0.03}, {"member": "RuAl(100)", "note": "The Al–C distance is already 2.70 Å in the minimum before this saddle, which is past what counts as a bond. ", "rev-vdW-DF2": 0.62, "r²SCAN+rVV10": 0.75, "optB88-vdW": 0.56, "RPBE": 0.51}, {"member": "RuAl(110)", "r²SCAN+rVV10": 0.28, "optB88-vdW": 0.21, "RPBE": 0.23}, {"member": "γ-TiAl(110)", "note": "Further bonds part past its top.", "rev-vdW-DF2": 0.2, "r²SCAN+rVV10": 0.07, "optB88-vdW": 0.33, "RPBE": 0.58}]}]}